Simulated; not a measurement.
{"series": "Ions by the loss of X from IrX3, in the gas", "what_changes": "the ligand X", "about": "These values are gathered from the members' own records, and the series may have further members that aren't given here. A pair of members is compared in the methods that have both. The methods disagree on it if two put it in opposite orders, each by more than any stated margin, and it's otherwise too close to tell if one is within that margin. Signs are counted likewise. A percentage is null where the mean size is within the margin. Agreement between methods doesn't show that they're right.", "quantities": [{"quantity": "the threshold at 0 K of dissociative attachment, with the electron on what is lost, in eV", "methods_and_checks": ["A threshold is the least energy that an electron has to bring for the parts at rest, with no barrier or resonance calculated, and a negative one means that the step gives out energy. Single points in PySCF, in a triple-zeta basis with diffuse functions (quadruple zeta for CCSD(T)), on ωB97X-D3(BJ) structures, with a shared spin–orbit shift and, unless the value is vertical, zero-point energy. A member may never have been made. Each ion has the lowest form that any start reached. Other isomers weren't searched for, and may lie lower. Thresholds of attachment aren't checked against measurements."], "members": [{"member": "e⁻ + IrH3 → IrH2 + H⁻ (X = H)", "ωB97M-V": 2.34, "PBE0-D3(BJ)": 2.49, "r²SCAN-D4": 2.52, "B2GP-PLYP-D3(BJ)": 2.62, "CCSD(T)": 2.5}, {"member": "e⁻ + IrMe3 → IrMe2 + CH3⁻ (X = Me)", "ωB97M-V": 2.54, "PBE0-D3(BJ)": 2.73, "r²SCAN-D4": 2.77, "B2GP-PLYP-D3(BJ)": 2.76, "CCSD(T)": 2.65}, {"member": "e⁻ + IrF3 → IrF2 + F⁻ (X = F)", "ωB97M-V": -0.35, "PBE0-D3(BJ)": -0.14, "r²SCAN-D4": 0.35, "B2GP-PLYP-D3(BJ)": -0.31, "CCSD(T)": -0.27}, {"member": "e⁻ + IrCl3 → IrCl2 + Cl⁻ (X = Cl)", "ωB97M-V": -1.25, "PBE0-D3(BJ)": -0.95, "r²SCAN-D4": -0.84, "B2GP-PLYP-D3(BJ)": -1.02, "CCSD(T)": -1.13}, {"member": "e⁻ + IrBr3 → IrBr2 + Br⁻ (X = Br)", "ωB97M-V": -1.41, "PBE0-D3(BJ)": -1.1, "r²SCAN-D4": -1.0, "B2GP-PLYP-D3(BJ)": -1.06, "CCSD(T)": -1.25}, {"member": "e⁻ + IrI3 → IrI2 + I⁻ (X = I)", "note": "The methods disagree on the spin of IrI3: the triplet is lower in PBE0-D3(BJ) and r²SCAN-D4, by up to 0.19 eV. The relaxed IrI3 is taken as the singlet in every method. The methods disagree on the spin of IrI3: the quintet is lower in r²SCAN-D4, by up to 0.07 eV. The relaxed IrI3 is taken as the singlet in every method.", "ωB97M-V": -1.73, "PBE0-D3(BJ)": -1.5, "r²SCAN-D4": -1.52, "B2GP-PLYP-D3(BJ)": -1.1, "CCSD(T)": -1.52}, {"member": "e⁻ + Ir(NH2)3 → Ir(NH2)2 + NH2⁻ (X = NH2, amido)", "note": "The spin–orbit shift, which is only rough for a transition metal's ions, is 0.33 eV for this value.", "ωB97M-V": 2.65, "PBE0-D3(BJ)": 2.89, "r²SCAN-D4": 2.88, "B2GP-PLYP-D3(BJ)": 2.84, "CCSD(T)": 2.63}, {"member": "e⁻ + Ir(NMe2)3 → Ir(NMe2)2 + NMe2⁻ (X = NMe2, dimethylamido)", "ωB97M-V": 2.43, "PBE0-D3(BJ)": 2.55, "r²SCAN-D4": 2.5, "B2GP-PLYP-D3(BJ)": 2.69}, {"member": "e⁻ + Ir(OH)3 → Ir(OH)2 + OH⁻ (X = OH, hydroxo)", "note": "The quartet of Ir(OH)2 lies too close to its doublet to be sure of its spin. In ωB97M-V, Ir(OH)2 is a mixture of spins (⟨S²⟩ is 0.94, against 0.75 for a pure doublet), and no energy is corrected for that.", "ωB97M-V": 1.45, "PBE0-D3(BJ)": 1.66, "r²SCAN-D4": 1.71, "B2GP-PLYP-D3(BJ)": 1.63, "CCSD(T)": 1.47}, {"member": "e⁻ + Ir(OMe)3 → Ir(OMe)2 + OCH3⁻ (X = OMe, methoxo)", "note": "The quartet of Ir(OMe)2 lies too close to its doublet to be sure of its spin.", "ωB97M-V": 1.21, "PBE0-D3(BJ)": 1.32, "r²SCAN-D4": 1.42, "B2GP-PLYP-D3(BJ)": 1.33, "CCSD(T)": 1.26}, {"member": "e⁻ + Ir(O2CH)3 → Ir(O2CH)2 + O2CH⁻ (X = O2CH, formato)", "ωB97M-V": -0.08, "PBE0-D3(BJ)": -0.07, "r²SCAN-D4": 0.09, "B2GP-PLYP-D3(BJ)": -0.11}, {"member": "e⁻ + Ir(OAc)3 → Ir(OAc)2 + OAc⁻ (X = OAc, acetato)", "ωB97M-V": 0.22, "PBE0-D3(BJ)": 0.24, "r²SCAN-D4": 0.38, "B2GP-PLYP-D3(BJ)": 0.2}, {"member": "e⁻ + Ir(acac)3 → Ir(acac)2 + acac⁻ (X = acac, acetylacetonato)", "ωB97M-V": 0.62, "PBE0-D3(BJ)": 0.59, "r²SCAN-D4": 0.67, "B2GP-PLYP-D3(BJ)": 0.66}], "agreement": {"margin": 0.05, "all methods": {"on_each_member's_sign": {"agree": 11, "disagree": 2}, "on_each_pair's_order": {"agree": 72, "disagree": 1, "too_close_to_tell": 5}}, "PBE0-D3(BJ) against ωB97M-V": {"on_each_member's_sign": {"agree": 13, "disagree": 0}, "on_each_pair's_order": {"agree": 78, "disagree": 0}, "mean_difference": 0.159, "mean_absolute_difference_as_percent_of_the_mean_size": 11.7, "mean_absolute_difference_in_changes_between_members_as_percent_of_their_mean_size": 6.8}, "r²SCAN-D4 against ωB97M-V": {"on_each_member's_sign": {"agree": 11, "disagree": 2}, "on_each_pair's_order": {"agree": 75, "disagree": 1, "too_close_to_tell": 2}, "mean_difference": 0.253, "mean_absolute_difference_as_percent_of_the_mean_size": 18.0, "mean_absolute_difference_in_changes_between_members_as_percent_of_their_mean_size": 9.6}, "B2GP-PLYP-D3(BJ) against ωB97M-V": {"on_each_member's_sign": {"agree": 13, "disagree": 0}, "on_each_pair's_order": {"agree": 76, "disagree": 0, "too_close_to_tell": 2}, "mean_difference": 0.192, "mean_absolute_difference_as_percent_of_the_mean_size": 14.2, "mean_absolute_difference_in_changes_between_members_as_percent_of_their_mean_size": 10.6}, "CCSD(T) against ωB97M-V": {"on_each_member's_sign": {"agree": 9, "disagree": 0}, "on_each_pair's_order": {"agree": 35, "disagree": 0, "too_close_to_tell": 1}, "mean_difference": 0.0989, "mean_absolute_difference_as_percent_of_the_mean_size": 6.2, "mean_absolute_difference_in_changes_between_members_as_percent_of_their_mean_size": 4.2}}}, {"quantity": "the threshold at 0 K of dissociative ionisation, in eV", "methods_and_checks": ["A threshold is the least energy that an electron has to bring for the parts at rest, with no barrier or resonance calculated, and a negative one means that the step gives out energy. Single points in PySCF, in a triple-zeta basis with diffuse functions (quadruple zeta for CCSD(T)), on ωB97X-D3(BJ) structures, with a shared spin–orbit shift and, unless the value is vertical, zero-point energy. A member may never have been made. Each ion has the lowest form that any start reached. Other isomers weren't searched for, and may lie lower. The check that follows covers only the members that are marked as within it. On 16 measured thresholds of dissociative ionisation (of halomethanes, three hydrides and three carbonyls), ωB97M-V is off by a mean of 0.25 eV (2.1%), which passes the limit of 3% that was set beforehand, as do its trends."], "members": [{"member": "e⁻ + IrH3 → IrH2⁺ + H + 2 e⁻ (X = H)", "ωB97M-V": 11.84, "PBE0-D3(BJ)": 11.84, "r²SCAN-D4": 12.0, "B2GP-PLYP-D3(BJ)": 11.93, "CCSD(T)": 12.0}, {"member": "e⁻ + IrMe3 → IrMe2⁺ + CH3 + 2 e⁻ (X = Me)", "note": "The spin–orbit shift, which is only rough for a transition metal's ions, is 0.31 eV for this value.", "ωB97M-V": 10.5, "PBE0-D3(BJ)": 10.48, "r²SCAN-D4": 10.44, "B2GP-PLYP-D3(BJ)": 10.62, "CCSD(T)": 10.65}, {"member": "e⁻ + IrF3 → IrF2⁺ + F + 2 e⁻ (X = F)", "ωB97M-V": 13.69, "PBE0-D3(BJ)": 13.53, "r²SCAN-D4": 13.74, "B2GP-PLYP-D3(BJ)": 13.6, "CCSD(T)": 13.6}, {"member": "e⁻ + IrCl3 → IrCl2⁺ + Cl + 2 e⁻ (X = Cl)", "ωB97M-V": 12.41, "PBE0-D3(BJ)": 12.34, "r²SCAN-D4": 12.45, "B2GP-PLYP-D3(BJ)": 12.38, "CCSD(T)": 12.37}, {"member": "e⁻ + IrBr3 → IrBr2⁺ + Br + 2 e⁻ (X = Br)", "note": "The triplet of IrBr2⁺ lies too close to its quintet to be sure of its spin.", "ωB97M-V": 11.58, "PBE0-D3(BJ)": 11.6, "r²SCAN-D4": 11.7, "B2GP-PLYP-D3(BJ)": 11.68, "CCSD(T)": 11.67}, {"member": "e⁻ + IrI3 → IrI2⁺ + I + 2 e⁻ (X = I)", "note": "The methods disagree on the spin of IrI3: the triplet is lower in PBE0-D3(BJ) and r²SCAN-D4, by up to 0.19 eV. The relaxed IrI3 is taken as the singlet in every method. The methods disagree on the spin of IrI3: the quintet is lower in r²SCAN-D4, by up to 0.07 eV. The relaxed IrI3 is taken as the singlet in every method. Its own record has more doubts.", "ωB97M-V": 10.34, "PBE0-D3(BJ)": 10.43, "r²SCAN-D4": 10.4, "B2GP-PLYP-D3(BJ)": 10.58, "CCSD(T)": 10.36}, {"member": "e⁻ + Ir(NH2)3 → Ir(NH2)2⁺ + NH2 + 2 e⁻ (X = NH2, amido)", "note": "The singlet of Ir(NH2)2⁺ lies too close to its triplet to be sure of its spin.", "ωB97M-V": 11.35, "PBE0-D3(BJ)": 11.33, "r²SCAN-D4": 11.28, "B2GP-PLYP-D3(BJ)": 11.47, "CCSD(T)": 11.44}, {"member": "e⁻ + Ir(NMe2)3 → Ir(NMe2)2⁺ + NMe2 + 2 e⁻ (X = NMe2, dimethylamido)", "note": "The singlet of Ir(NMe2)2⁺ lies too close to its triplet to be sure of its spin.", "ωB97M-V": 10.02, "PBE0-D3(BJ)": 9.92, "r²SCAN-D4": 9.83, "B2GP-PLYP-D3(BJ)": 10.3}, {"member": "e⁻ + Ir(OH)3 → Ir(OH)2⁺ + OH + 2 e⁻ (X = OH, hydroxo)", "note": "The spin–orbit shift, which is only rough for a transition metal's ions, is 0.35 eV for this value.", "ωB97M-V": 11.78, "PBE0-D3(BJ)": 11.85, "r²SCAN-D4": 11.89, "B2GP-PLYP-D3(BJ)": 11.72, "CCSD(T)": 11.7}, {"member": "e⁻ + Ir(OMe)3 → Ir(OMe)2⁺ + OCH3 + 2 e⁻ (X = OMe, methoxo)", "ωB97M-V": 10.14, "PBE0-D3(BJ)": 10.05, "r²SCAN-D4": 10.05, "B2GP-PLYP-D3(BJ)": 9.96, "CCSD(T)": 10.08}, {"member": "e⁻ + Ir(O2CH)3 → Ir(O2CH)2⁺ + O2CH + 2 e⁻ (X = O2CH, formato)", "ωB97M-V": 12.14, "PBE0-D3(BJ)": 11.82, "r²SCAN-D4": 11.78, "B2GP-PLYP-D3(BJ)": 12.25}, {"member": "e⁻ + Ir(OAc)3 → Ir(OAc)2⁺ + OAc + 2 e⁻ (X = OAc, acetato)", "ωB97M-V": 11.43, "PBE0-D3(BJ)": 11.11, "r²SCAN-D4": 10.97, "B2GP-PLYP-D3(BJ)": 11.36}, {"member": "e⁻ + Ir(acac)3 → Ir(acac)2⁺ + acac + 2 e⁻ (X = acac, acetylacetonato)", "note": "In PBE0-D3(BJ) and r²SCAN-D4, Ir(acac)2⁺ slid away from the electronic state that it started in.", "ωB97M-V": 10.19, "PBE0-D3(BJ)": 10.01, "r²SCAN-D4": 9.92, "B2GP-PLYP-D3(BJ)": 10.42}], "agreement": {"margin": 0.05, "all methods": {"on_each_member's_sign": {"agree": 13, "disagree": 0}, "on_each_pair's_order": {"agree": 70, "disagree": 5, "too_close_to_tell": 3}}, "PBE0-D3(BJ) against ωB97M-V": {"on_each_member's_sign": {"agree": 13, "disagree": 0}, "on_each_pair's_order": {"agree": 72, "disagree": 1, "too_close_to_tell": 5}, "mean_difference": -0.0846, "mean_absolute_difference_as_percent_of_the_mean_size": 1.0, "mean_absolute_difference_in_changes_between_members_as_percent_of_their_mean_size": 12.2}, "r²SCAN-D4 against ωB97M-V": {"on_each_member's_sign": {"agree": 13, "disagree": 0}, "on_each_pair's_order": {"agree": 73, "disagree": 3, "too_close_to_tell": 2}, "mean_difference": -0.0738, "mean_absolute_difference_as_percent_of_the_mean_size": 1.4, "mean_absolute_difference_in_changes_between_members_as_percent_of_their_mean_size": 18.1}, "B2GP-PLYP-D3(BJ) against ωB97M-V": {"on_each_member's_sign": {"agree": 13, "disagree": 0}, "on_each_pair's_order": {"agree": 73, "disagree": 2, "too_close_to_tell": 3}, "mean_difference": 0.0662, "mean_absolute_difference_as_percent_of_the_mean_size": 1.2, "mean_absolute_difference_in_changes_between_members_as_percent_of_their_mean_size": 13.4}, "CCSD(T) against ωB97M-V": {"on_each_member's_sign": {"agree": 9, "disagree": 0}, "on_each_pair's_order": {"agree": 35, "disagree": 0, "too_close_to_tell": 1}, "mean_difference": 0.0267, "mean_absolute_difference_as_percent_of_the_mean_size": 0.8, "mean_absolute_difference_in_changes_between_members_as_percent_of_their_mean_size": 9.0}}}, {"quantity": "the threshold at 0 K of dissociative attachment, with the electron on what remains, in eV", "methods_and_checks": ["A threshold is the least energy that an electron has to bring for the parts at rest, with no barrier or resonance calculated, and a negative one means that the step gives out energy. Single points in PySCF, in a triple-zeta basis with diffuse functions (quadruple zeta for CCSD(T)), on ωB97X-D3(BJ) structures, with a shared spin–orbit shift and, unless the value is vertical, zero-point energy. A member may never have been made. Each ion has the lowest form that any start reached. Other isomers weren't searched for, and may lie lower. Thresholds of attachment aren't checked against measurements."], "members": [{"member": "e⁻ + IrH3 → IrH2⁻ + H (X = H)", "note": "The methods disagree on the spin of IrH2⁻: the triplet is lower in ωB97M-V, by up to 0.03 eV. The relaxed IrH2⁻ is taken as the singlet in every method.", "ωB97M-V": 2.37, "PBE0-D3(BJ)": 2.25, "r²SCAN-D4": 2.29, "B2GP-PLYP-D3(BJ)": 2.11, "CCSD(T)": 2.15}, {"member": "e⁻ + IrMe3 → IrMe2⁻ + CH3 (X = Me)", "note": "The triplet of IrMe2⁻ lies too close to its singlet to be sure of its spin.", "ωB97M-V": 1.74, "PBE0-D3(BJ)": 1.74, "r²SCAN-D4": 1.64, "B2GP-PLYP-D3(BJ)": 1.57, "CCSD(T)": 1.52}, {"member": "e⁻ + IrF3 → IrF2⁻ + F (X = F)", "ωB97M-V": 0.49, "PBE0-D3(BJ)": 0.53, "r²SCAN-D4": 0.83, "B2GP-PLYP-D3(BJ)": 0.32, "CCSD(T)": 0.29}, {"member": "e⁻ + IrCl3 → IrCl2⁻ + Cl (X = Cl)", "ωB97M-V": -0.7, "PBE0-D3(BJ)": -0.37, "r²SCAN-D4": -0.15, "B2GP-PLYP-D3(BJ)": -0.57, "CCSD(T)": -0.67}, {"member": "e⁻ + IrBr3 → IrBr2⁻ + Br (X = Br)", "ωB97M-V": -1.35, "PBE0-D3(BJ)": -0.87, "r²SCAN-D4": -0.63, "B2GP-PLYP-D3(BJ)": -0.98, "CCSD(T)": -1.16}, {"member": "e⁻ + IrI3 → IrI2⁻ + I (X = I)", "note": "The methods disagree on the spin of IrI3: the triplet is lower in PBE0-D3(BJ) and r²SCAN-D4, by up to 0.19 eV. The relaxed IrI3 is taken as the singlet in every method. The methods disagree on the spin of IrI3: the quintet is lower in r²SCAN-D4, by up to 0.07 eV. The relaxed IrI3 is taken as the singlet in every method. Its own record has more doubts.", "ωB97M-V": -2.18, "PBE0-D3(BJ)": -1.69, "r²SCAN-D4": -1.57, "B2GP-PLYP-D3(BJ)": -1.45, "CCSD(T)": -1.84}, {"member": "e⁻ + Ir(NH2)3 → Ir(NH2)2⁻ + NH2 (X = NH2, amido)", "note": "In the reference determinant of CCSD(T), Ir(NH2)2⁻ is a mixture of spins (⟨S²⟩ is 0.29, against 0.00 for a pure singlet), which makes CCSD(T) and B2GP-PLYP-D3(BJ) less sure.", "ωB97M-V": 2.24, "PBE0-D3(BJ)": 2.36, "r²SCAN-D4": 2.37, "B2GP-PLYP-D3(BJ)": 2.36, "CCSD(T)": 2.07}, {"member": "e⁻ + Ir(NMe2)3 → Ir(NMe2)2⁻ + NMe2 (X = NMe2, dimethylamido)", "ωB97M-V": 1.85, "PBE0-D3(BJ)": 1.95, "r²SCAN-D4": 1.95, "B2GP-PLYP-D3(BJ)": 2.03}, {"member": "e⁻ + Ir(OH)3 → Ir(OH)2⁻ + OH (X = OH, hydroxo)", "ωB97M-V": 1.27, "PBE0-D3(BJ)": 1.4, "r²SCAN-D4": 1.58, "B2GP-PLYP-D3(BJ)": 1.38, "CCSD(T)": 1.25}, {"member": "e⁻ + Ir(OMe)3 → Ir(OMe)2⁻ + OCH3 (X = OMe, methoxo)", "ωB97M-V": 0.91, "PBE0-D3(BJ)": 1.03, "r²SCAN-D4": 1.25, "B2GP-PLYP-D3(BJ)": 1.21, "CCSD(T)": 1.1}, {"member": "e⁻ + Ir(O2CH)3 → Ir(O2CH)2⁻ + O2CH (X = O2CH, formato)", "note": "The triplet of Ir(O2CH)2⁻ lies too close to its singlet to be sure of its spin.", "ωB97M-V": 1.96, "PBE0-D3(BJ)": 1.84, "r²SCAN-D4": 1.87, "B2GP-PLYP-D3(BJ)": 1.91}, {"member": "e⁻ + Ir(OAc)3 → Ir(OAc)2⁻ + OAc (X = OAc, acetato)", "ωB97M-V": 2.29, "PBE0-D3(BJ)": 2.15, "r²SCAN-D4": 2.14, "B2GP-PLYP-D3(BJ)": 2.07}, {"member": "e⁻ + Ir(acac)3 → Ir(acac)2⁻ + acac (X = acac, acetylacetonato)", "ωB97M-V": 2.36, "PBE0-D3(BJ)": 2.22, "r²SCAN-D4": 2.26, "B2GP-PLYP-D3(BJ)": 2.17}], "agreement": {"margin": 0.05, "all methods": {"on_each_member's_sign": {"agree": 13, "disagree": 0}, "on_each_pair's_order": {"agree": 71, "disagree": 3, "too_close_to_tell": 4}}, "PBE0-D3(BJ) against ωB97M-V": {"on_each_member's_sign": {"agree": 13, "disagree": 0}, "on_each_pair's_order": {"agree": 73, "disagree": 3, "too_close_to_tell": 2}, "mean_difference": 0.0992, "mean_absolute_difference_as_percent_of_the_mean_size": 10.7, "mean_absolute_difference_in_changes_between_members_as_percent_of_their_mean_size": 14.8}, "r²SCAN-D4 against ωB97M-V": {"on_each_member's_sign": {"agree": 13, "disagree": 0}, "on_each_pair's_order": {"agree": 73, "disagree": 3, "too_close_to_tell": 2}, "mean_difference": 0.198, "mean_absolute_difference_as_percent_of_the_mean_size": 16.7, "mean_absolute_difference_in_changes_between_members_as_percent_of_their_mean_size": 20.9}, "B2GP-PLYP-D3(BJ) against ωB97M-V": {"on_each_member's_sign": {"agree": 13, "disagree": 0}, "on_each_pair's_order": {"agree": 71, "disagree": 3, "too_close_to_tell": 4}, "mean_difference": 0.0677, "mean_absolute_difference_as_percent_of_the_mean_size": 13.8, "mean_absolute_difference_in_changes_between_members_as_percent_of_their_mean_size": 19.3}, "CCSD(T) against ωB97M-V": {"on_each_member's_sign": {"agree": 9, "disagree": 0}, "on_each_pair's_order": {"agree": 36, "disagree": 0}, "mean_difference": -0.00889, "mean_absolute_difference_as_percent_of_the_mean_size": 11.9, "mean_absolute_difference_in_changes_between_members_as_percent_of_their_mean_size": 12.9}}}]}